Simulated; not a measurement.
{"formula": "YRh5", "space_group": "P6/mmm", "property": "phonon spectrum", "method": {"name": "harmonic phonons by finite displacements in r²SCAN", "program": "Our DFT code for the forces and phonopy 4.13 for the interpolation, with our own scripts for the force constants and sums", "known_error": "In our tests of r²SCAN, 11 of 136 crystals with a measured structure had an imaginary mode, and in 7 crystals whose lowest mode was at 20i to 73i cm⁻¹, VASP's lay within 9 cm⁻¹ of it."}, "notes": ["The force constants are from frozen waves at 12 distinct wavevectors, on a superlattice that is at least 17 Å across.", "The electrons are smeared by 0.15 eV, which weakens any anomaly that comes from the Fermi surface.", "The zone's boundary is listed only where a wave doubles the cell.", "In a metal an imaginary mode can depend on the functional: in our test on a compound without moments, one of about 70i cm⁻¹ in r²SCAN was a real 75 in PBEsol.", "The k-points can move a metal's low modes far: in our tests a denser mesh raised one by half in one metal, and made a large imaginary one real in another.", "The dispersion's lines are in the reciprocal axes of the conventional cell, and run from Γ up to the wave that doubles the primitive cell. A point with * is interpolated, which is least sure for the lowest branches, and can make a real mode imaginary.", "A negative frequency is an imaginary one."], "caution": "Some of these results are doubtful; see the notes after them.", "values": {"has_imaginary_modes": true, "most_imaginary_frequency_cm-1": -71, "most_imaginary_at": "A", "highest_frequency_cm-1": 297, "optical_frequencies_at_gamma_cm-1": [-33, 57, 100, 100, 123, 123, 133, 133, 144, 144, 179, 179, 211, 246, 275], "frequencies_at_zone_boundary_cm-1": {"A": [-71, -71, 35, 56, 56, 94, 94, 96, 161, 170, 170, 172, 172, 181, 201, 201, 228, 297], "L": [-67, 57, 60, 73, 99, 124, 124, 126, 126, 140, 175, 177, 187, 200, 203, 203, 256, 279], "M": [31, 60, 86, 89, 94, 100, 123, 124, 131, 138, 141, 142, 153, 195, 216, 227, 234, 249]}, "dispersion_cm-1": {"(ζ, 0, 0)": {"ζ = 0": [-33, 0, 0, 0, 57, 101, 101, 123, 123, 133, 133, 144, 144, 179, 179, 211, 246, 275], "ζ = 1/8*": [-19, 25, 27, 48, 59, 99, 104, 121, 121, 134, 137, 140, 143, 181, 184, 211, 244, 271], "ζ = 1/4": [20, 48, 62, 65, 90, 99, 106, 113, 120, 132, 141, 142, 143, 187, 200, 211, 239, 262], "ζ = 3/8*": [29, 58, 79, 82, 98, 104, 115, 120, 125, 130, 142, 144, 150, 192, 213, 222, 232, 255], "ζ = 1/2": [31, 60, 86, 89, 94, 100, 123, 124, 131, 138, 141, 142, 153, 195, 216, 227, 234, 249]}, "(ζ, ζ, 0)": {"ζ = 0": [-33, 0, 0, 0, 57, 101, 101, 123, 123, 133, 133, 144, 144, 179, 179, 211, 246, 275], "ζ = 1/6*": [51, 52, 54, 69, 97, 103, 109, 109, 120, 128, 142, 144, 145, 190, 205, 211, 237, 259], "ζ = 1/4": [60, 73, 75, 87, 96, 101, 111, 116, 121, 132, 145, 147, 150, 198, 215, 224, 229, 247], "ζ = 1/3*": [62, 85, 85, 96, 102, 102, 103, 103, 121, 140, 147, 149, 149, 202, 221, 221, 234, 234], "ζ = 1/2": [31, 60, 86, 89, 94, 100, 123, 124, 131, 138, 141, 142, 153, 195, 216, 227, 234, 249]}, "(0, 0, ζ)": {"ζ = 0": [-33, 0, 0, 0, 57, 101, 101, 123, 123, 133, 133, 144, 144, 179, 179, 211, 246, 275], "ζ = 1/8*": [-22, 27, 27, 56, 70, 97, 97, 99, 99, 137, 137, 163, 163, 182, 182, 202, 243, 278], "ζ = 1/4": [25, 46, 46, 50, 50, 78, 96, 96, 119, 147, 147, 183, 184, 184, 187, 187, 237, 285], "ζ = 3/8*": [-54, -54, 34, 54, 54, 91, 94, 94, 158, 158, 162, 167, 183, 183, 197, 197, 232, 293], "ζ = 1/2": [-71, -71, 35, 56, 56, 94, 94, 96, 161, 170, 170, 172, 172, 181, 201, 201, 228, 297]}}, "density_of_states": {"bin_width_cm-1": 20, "percent_of_modes": [0, 2, 6, 11, 7, 12, 12, 6, 9, 12, 7, 3, 4, 3, 1], "percent_imaginary": 3.7}, "mean_frequency_cm-1": null, "zero_point_energy_meV_per_atom": null, "vibrational_entropy_J_per_K_mol_atoms": null, "isochoric_heat_capacity_J_per_K_mol_atoms": null}, "structure": {"cell": {"a": 5.182, "c": 4.29}, "sites": [["Y", "1a", 0, 0, 0], ["Rh", "2c", "1/3", "2/3", 0], ["Rh", "3g", 0.5, 0, 0.5]], "relaxed_in": "r²SCAN", "starting_structure": "a measured one from the Crystallography Open Database"}, "ground_state": {"method": "r²SCAN", "program": "our DFT code", "energy_above_hull_meV_per_atom": 79, "magnetic_order": "none"}, "notes_on_the_results": {"notes": ["The imaginary modes weren't calculated again with more k-points, although too few can make one where the bands are steep.", "There are imaginary modes at 5 of the 12 wavevectors that were calculated. The lowest calculated mode is 71i cm⁻¹ at A. It has 100% of its kinetic energy on Rh. Rh moves furthest. So the crystal, as calculated, would distort at 0 K, unless zero-point motion prevents it. Heat can make such a structure stable, which harmonic phonons can't show.", "The sums over the modes don't count as values, since they need every mode to be real. With every imaginary mode, which is 3.7% of all, taken as a real one of the same size, the sums over the zone give a mean frequency of 140 cm⁻¹, a zero-point energy of 26.0 meV per atom, and at 298 K an entropy of 38.8 and a heat capacity of 23.8 J/(K·mol of atoms)."]}, "run_times": {"this_property": ["Our DFT code, r²SCAN single point (6 atoms, 12×12×12 k-mesh): 14 s on 4 vCPUs (AMD EPYC).", "Our DFT code, r²SCAN single point, 43 runs: from 21 s (6 atoms, 12×12×12 k-mesh) to 5.7 min (24 atoms, 432 k-points) on 16 vCPUs, summing to 92 min.", "phonopy, phonon spectrum and thermal properties from given force constants (6 atoms): 1 s on 4 vCPUs (Intel Xeon).", "phonopy, phonon density of states from given force constants (6 atoms): 2 s on 4 vCPUs (Intel Xeon).", "phonopy, phonon dispersion from given force constants (6 atoms): 1 s on 4 vCPUs (Intel Xeon).", "Together these used 24 vCPU-hours."]}}